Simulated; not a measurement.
{"film": "amorphous In–Ga–Zn oxide (In:Ga:Zn = 2:3:1)", "defect": "one added H", "method": "Plane-wave PAW DFT in VASP 6.6.1, with the potentials In_d, Ga_d_GW, Zn, O and H, at 450 eV, in a periodic amorphous cell of about 72 metal atoms, made self-consistent at the one k-point (¼, ¼, ¼). Each run begins with a rough one in PBEsol, which in a charged cell gives a BRMIX warning, as it starts from neutral atoms. Every run is a single point at a structure that r²SCAN relaxed in our DFT code, in a cell that a learned potential had quenched. A defect's structure is a minimum from a search about one site. It needn't be the lowest there, nor its charge the stable one. The cell has one defect for about 100 O, and a uniform background cancels any charge. Its O are matched to the perfect film's by the least movement, which also names any vacant site, and a distance from the defect is from the nearest of that site and its H. r²SCAN and LAK are meta-GGAs, and HSE06 is a screened hybrid. A shift is a core electron's binding energy, as XPS sees it, less its element's mean in the perfect cell. An initial-state shift has no hole, and is that of the depth of r²SCAN's 1s level, for the metals too. A shift with the hole comes from the cost in total energy of taking an electron from one atom's O 1s, In 3d, Ga 2p or Zn 2p shell and out of the cell, while the valence electrons relax, without spin, and the atoms and the other core electrons are held. That cost less the 1s level's depth is set against its mean over eight O, or two atoms of that metal, drawn at random from the perfect cell, and the difference is added to the initial-state shift. A defect's cell is aligned with the perfect one on the levels of the half of the atoms that lie furthest from the defect. The atoms described are any hydroxyl's O, the nearest metal to any H on metal and, where electrons are trapped, the nearby metal or pair of metals whose spheres gain most s electrons in r²SCAN. Beside an H, those must also match the metals that hold the electrons in our DFT code. If that leaves no O or no metal, the most changed one is added, which is that within 4 Å whose 1s level the defect moves most, up or down. In, Ga and Zn count as bonded to O within 2.65, 2.35 and 2.5 Å, and to H within 2.45, 2.2 and 2.25, and H to O within 1.3.", "film's_making": "The film is modelled by 8 cubic, periodic and stoichiometric cells of 174 atoms, with no surface and no hydrogen of their own. A learned potential cooled each from a melt, at 10 K/ps from 1,900 to 700 K, at no pressure. r²SCAN relaxed the cells to zero pressure, though a cube keeps a shear stress of about 1 GPa, and aged them: it put a vacancy (neutral, and +2) or a proton at each O, or a hydride beside each metal atom, relaxed, undid that and relaxed again, and kept any form that was over 0.04 eV lower with no O–O or metal–metal bond. A wider search can still find lower ones. A sputtered or ALD film isn't made so, and its structure may differ.", "known_errors": "An initial-state shift can have the wrong sign beside a defect: in our first 450 or so defects, r²SCAN's hole added 0.4 to 1.0 eV at a hydroxyl, and took 0.3 to 1.0 eV from a metal with trapped electrons, 0.2 ± 0.1 from a hydride's metal and 0.1 ± 0.2 from an O beside a vacancy. Beside a charged defect that was alone, with no free carriers, the shifts would be roughly 0.2 eV higher for each positive charge and lower for each negative one, which can be 100% of them, and that isn't added. The few drawn atoms leave the zero of the shifts with a hole unsure by about 0.04 eV, or 8% of a shift of 0.5 eV. In five defects' cells, a cutoff of 600 eV or four k-points moved r²SCAN's shifts by at most 0.01 eV, or 2% of their mean size. Between gases, such shifts were within about 5% of those of PySCF with all electrons, though each metal had only two or three gases. No larger cell was tried, and no second code has repeated a film.", "lab_check": "Against hydroxyls' measured O 1s shifts in eight crystalline hydroxides and oxyhydroxides, r²SCAN's were 14% (0.16 eV) off on average, mostly too small, which passes our bar of 25%. LAK's and HSE06's were 12% off. In amorphous InGaZnO₄, ZnGa₂O₄ and ZnAl₂O₄, seven separations of O 1s from a metal's line, less the same in that metal's own oxide, were 92% (0.23 eV) off in r²SCAN, which misses that bar, though the sources themselves scatter by 0.1 to 0.3 eV. The shifts of metal–metal bonds in GaSe and InSe had the right sign and were 33% too small, but are too few for a test. No shift at a vacancy or a hydride was checked.", "series": "XPS shifts: added H atoms in amorphous In–Ga–Zn oxide (In:Ga:Zn = 2:3:1)", "cell": {"name": "cell 3, site 127", "atoms_with_no_defect": "In24 Ga36 Zn12 O102", "side_Å": 12.95, "film's_density_g/cm³": 5.81}, "charge": "−1", "hydrogen_is": "H on metal", "atoms_within_4_Å_of_the_defect_or_described_below,_by_their_numbers_in_this_cell,_xyz_in_Å": "H 174: 0.00 0.00 0.00; Zn 67: 0.73 0.62 1.36; Ga 44: -0.27 1.52 -1.34; In 12: -2.07 -0.08 0.66; In 6: -0.06 -1.71 -1.56; O 144: -1.25 0.07 -2.04; O 159: -1.48 1.91 0.06; O 127: 1.45 1.86 -0.56; O 115: -1.18 -2.10 0.27; O 119: -0.75 -0.42 2.31; O 86: 1.86 -1.31 -0.97; Zn 71: 0.03 -2.17 1.91; O 74: 2.19 -0.52 1.98; In 4: 2.84 0.52 -1.59; Ga 24: 2.80 -1.65 0.60; O 126: 1.01 2.39 2.12; O 87: 1.42 0.65 -3.20; Ga 37: 1.43 3.41 0.62; O 157: 1.75 -3.13 1.40; O 172: -0.56 2.79 -2.73", "about_this_form": ["This form came from a search for H on metal, which usually isn't the lowest at this charge: in r²SCAN a hydroxyl beside a metal–metal bond is often lower."], "atoms": [{"line": "O 1s of atom 127", "is": "the most changed O within 4 Å", "neighbours_(and_how_many_O_each_metal_has)": "Ga at 1.92 Å (4 O), Ga at 1.95 Å (5 O), In at 2.19 Å (6 O), Zn at 2.39 Å (4 O)", "from_the_defect_Å": 2.42, "in_the_perfect_film": "Ga at 1.88 Å (4 O), Ga at 2.02 Å (5 O), Zn at 2.12 Å (4 O), In at 2.22 Å (6 O)", "moved_from_there_Å": 0.31, "initial-state_shift_in_r²SCAN_eV": -0.12, "of_which_the_change_from_the_perfect_film_eV": -0.54, "shift_with_the_hole_eV": {"r²SCAN": -0.23, "LAK": -0.23, "HSE06": -0.24}}, {"line": "Zn 2p of atom 67", "is": "the nearest metal to an H on metal", "neighbours": "O at 1.94, 1.95, 2.05 and 2.39 Å; H at 1.67 Å; nearest metal Zn at 2.93 Å", "from_the_defect_Å": 1.67, "in_the_perfect_film": "O at 1.94, 1.95, 1.95 and 2.12 Å; nearest metal Ga at 2.90 Å", "moved_from_there_Å": 0.23, "initial-state_shift_in_r²SCAN_eV": 0.02, "of_which_the_change_from_the_perfect_film_eV": 0.0, "shift_with_the_hole_eV": {"r²SCAN": -0.3, "LAK": -0.37, "HSE06": -0.35}}], "other_atoms_within_4_Å": {"columns": "the atom (and its neighbours), its distance from the defect in Å, its initial-state shift in r²SCAN, and the change in that from the perfect film, in eV", "rows": ["Ga 44 (4 O and 1 H, was 4 O) 2.04 -0.01 0.08", "In 12 (5 O and 1 H, was 6 O) 2.17 0.28 0.26", "In 6 (6 O and 1 H, was 6 O) 2.32 -0.40 0.13", "O 144 (InGa2, was In2Ga) 2.40 -0.32 0.18", "O 159 (InGa2) 2.42 -0.53 0.01", "O 115 (In3Zn) 2.43 -0.14 0.15", "O 119 (In2Zn2) 2.46 -0.41 -0.34", "O 86 (In2Ga) 2.47 -0.57 -0.11", "Zn 71 (4 O) 2.89 0.05 0.10", "O 74 (Ga2Zn) 3.00 -0.05 0.03", "In 4 (6 O) 3.29 -0.37 -0.13", "Ga 24 (5 O) 3.31 -0.35 -0.03", "O 126 (Ga2Zn) 3.35 0.20 0.10", "O 87 (In2Ga) 3.56 -0.12 -0.09", "Ga 37 (5 O) 3.75 0.18 -0.06", "O 157 (In2GaZn) 3.85 0.22 0.04", "O 172 (InGa3) 3.94 0.12 -0.18"]}, "initial-state_shifts_in_r²SCAN_of_the_cell's_102_O": {"mean_change_from_the_perfect_film_of_the_11_within_4_Å_eV": -0.07, "greatest_eV": {"here": 0.79, "at_the_same_sites_in_the_perfect_film": 0.82}, "number_over_+0.8_eV": {"here": 0, "at_the_same_sites_in_the_perfect_film": 3}}, "rough_addition_to_the_shifts_beside_the_defect_if_it_were_alone,_with_no_background_or_free_carriers,_as_a_point_charge_in_the_film's_calculated_static_permittivity_eV": -0.2, "mean_seconds_for_one_hole_on_16_vCPUs,_with_the_last_two_starting_from_r²SCAN's_orbitals": {"the start in PBEsol": 290, "r²SCAN": 542, "LAK": 676, "HSE06": 3806}, "run_times": ["r²SCAN ground state, with core levels and field gradients, in VASP, 2 runs (174 to 175 atoms): 784 to 812 s each on 16 vCPUs (AMD EPYC, Intel Xeon).", "single points with a core hole in r²SCAN, then LAK, then HSE06, in VASP, 2 runs (175 atoms): 5,254 to 5,377 s each on 16 vCPUs (AMD EPYC, Intel Xeon).", "LAK ground state, with core levels and field gradients, in VASP (175 atoms): 772 s on 16 vCPUs (AMD EPYC).", "HSE06 ground state, with core levels and field gradients, in VASP (175 atoms): 3,971 s on 16 vCPUs (AMD EPYC)."]}